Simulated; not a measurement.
{"formula": "TbPO4", "space_group": "I4_1/amd", "property": "point defect", "of": {"defect": "Y on Tb's site"}, "method": {"name": "HSE06 supercell at one k-point, with the atoms held where r²SCAN left them after a search in PBEsol, and corrected for its size", "program": "VASP 6.6.1, with our DFT code for the band gap and the permittivities, and pydefect 0.10.1 for the correction"}, "notes": ["Charges from +2 to −2 were calculated, in a supercell of 72 atoms whose images lie 9.8 Å apart. There, at one mean-value k-point, away from Γ, VASP relaxed 16 defect structures with PBEsol, and then, with r²SCAN, the best at each charge that the defect held. A relaxation stops, often at its first step in the second functional, once it is predicted to gain under 4 meV more in the first or 8 meV in the second, and that gain is counted. One that runs out of steps may have up to 50 meV left. The size correction (after Kumagai and Oba) uses a static permittivity of 8.1 to 9.1 by axis.", "An electron that might trap itself beside it wasn't sought.", "The remaining notes are on the crystal's structure and ground state.", "Tb is calculated as trivalent, with its 4f electrons held in the core, so their moment and levels are left out. Its PAW file is pslibrary's, regenerated with an added f projector that was set by agreement with VASP.", "Tb's filled 4f level can really lie above the anions' bands, and narrow the gap greatly.", "The gap in r²SCAN is usually too narrow, unless a real 4f level lies inside it."], "caution": "Some of these results are doubtful; see the notes after them.", "values": {"stable_charges": null, "transition_levels": null}, "structure": {"origin_choice": 2, "cell": {"a": 6.925, "c": 6.044}, "sites": [["Tb", "4a", 0, 0.75, 0.125], ["P", "4b", 0, 0.25, 0.375], ["O", "16h", 0, 0.0757, 0.2164]], "relaxed_in": "r²SCAN", "starting_structure": "a measured one from the Crystallography Open Database"}, "ground_state": {"method": "r²SCAN", "program": "our DFT code", "energy_above_hull_meV_per_atom": 0, "magnetic_order_without_4f_moments": "none"}, "notes_on_the_results": {"notes": ["VASP then ran HSE06 on four of the defect's structures and on the perfect cell, with the atoms held. Those are the states that were stable in r²SCAN or might become so, and the hybrid hasn't tested any other charge. The valence-band top is the perfect cell's highest level, moved by r²SCAN's step from its k-point to the true top, and the gap of 7.9 eV is HSE06's by our DFT code. The 4f electrons of Tb are held in the core, so any band edge, level or trapping that they would bring is left out.", "Its levels in HSE06 aren't settled, since the study in r²SCAN, with self-interaction taken out, traps a hole on it, and the hybrid binds it less than that study does, and by under 0.6 eV if at all, on a structure from that study.", "Counting from the valence-band top, the study from r²SCAN's energies, in the same gap, has (+1/0) at 0.54 eV; (0/−2) at 7.04 eV. That study's energy at a charge of +1 isn't plain r²SCAN's, whose self-interaction tends to spread a carrier. The trapped hole's energy is taken from its orbital, as calculated in the same structure without that carrier. Not all of that study's levels are settled.", "These further numbers aren't settled. By HSE06's own states, at +1, 0, −1 and −2, (+1/0) lies 0.18 eV inside the valence band, and (0/−2) lies 0.77 eV below the conduction-band bottom. The energy of so spread a hole depends on the cell. At its one k-point, the perfect crystal's highest filled level lies 0.12 eV below the valence-band top, and the hole gains up to 0.15 eV by exchange with itself.", "The remaining notes are on the crystal's structure and ground state.", "Only estimates put some other structures of this formula higher, so one may still be lower. They rest partly on a stored DFT result in VASP's r²SCAN, shifted by a fit to the scale of our DFT code's r²SCAN, and partly on a structure that a learned potential relaxed, and DFT didn't."], "on_the_method": {"known_error": "This sort of defect wasn't checked systematically, but donors' levels deeper than 0.1 eV were 0.3 eV from measured ones on average, and anion vacancies' 0.5 eV."}}, "run_times": {"this_property": ["Our DFT code, r²SCAN single point (12 atoms, 4×4×4 k-mesh): 8 s on 4 vCPUs (Intel Xeon).", "Our DFT code, HSE06 single point with band energies (12 atoms, 32 k-points, bands at 2 k-points): 18 s on 16 vCPUs (Intel Xeon).", "Our DFT code, r²SCAN single point with band energies (12 atoms, 5×5×5 k-mesh, bands at 4 k-points): 9 s on 4 vCPUs (Intel Xeon).", "Our DFT code, r²SCAN DFPT Γ-point phonons, permittivity and Born charges with their ground state (12 atoms, 4×4×4 k-mesh): 43 s on 16 vCPUs (AMD EPYC).", "pydefect, finite-size charge corrections, 23 runs: 2 to 3 s each on 4 vCPUs, summing to 52 s.", "Its runs, timed or not, include those on the perfect crystal, and the semilocal search for the defect's structures."]}}